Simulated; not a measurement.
{"defect": "Y in place of Hf", "place": "2.6 Å from the electrode's outer plane at interface 1", "stack": "amorphous HfO₂ and amorphous SiO₂ between TiN(001) electrodes with 1.7 more O per nm²", "series": ["Y in place of the oxide's cation, in a stack of amorphous HfO₂ and amorphous SiO₂ between TiN(001) electrodes with 1.7 more O per nm², by its depth", "Impurities in place of the oxide's cation at interface 1, in a stack of amorphous HfO₂ and amorphous SiO₂ between TiN(001) electrodes with 1.7 more O per nm², by the element"], "model": "The clean cell has 311 atoms and an area of 116 Å², with sides of 10.8 and 10.8 Å. It repeats the electrode and the oxide with no vacuum, so it's a shorted capacitor with two interfaces, whose outer planes of metal are 23.0 Å apart. The amorphous HfO₂ lies at interface 1 and reaches 12.2 Å from it, and the amorphous SiO₂ at interface 2. The electrode is 5 atomic planes of rock-salt TiN(001). It has r²SCAN's lattice. The oxide has 2 O atoms beyond its formula for each interface. So thin a glass lies partly in layers along the electrodes. The clean stack has fields of its own, which a charged defect feels: its bands fall towards the boundary between the oxides from both sides, by about 1.2 eV through the SiO₂. The learned potential PET-MAD melted the oxide and cooled it over 19 ps to its bulk's density, with springs that kept the electrode whole, the silica fully bonded and the layers from mixing. r²SCAN took the lowest of 3 such stacks, tried 56 local disturbances on it (none of the last round lowered it by over 0.06 eV), and relaxed its atoms and period. It is one model, and a real interface has many structures. A barrier comes from a straight line through the oxide's inner potentials, extended towards the metal, though in a glass they can bend. ", "method": "Plane-wave PAW DFT, with waves that fade out about a cutoff of 510 eV and end at 561, a shifted 2×2×1 k-mesh and 0.2 eV of Gaussian smearing, extrapolated to none. The meta-GGA r²SCAN relaxed all the atoms. The screened hybrid HSE06, the meta-GGA LAK and the GGA PBEsol are single points on its structures. Each functional's last run had a search for lower electronic states, and a free spin unless a note says otherwise. A hybrid gives the oxide the widest gap of these, and is the least suited to the metal. The learned potential PET-MAD relaxed 13 starts at this site. r²SCAN relaxed 3 of the resulting forms. Before r²SCAN's lowest form was chosen, another learned potential relaxed 64 distortions of the best so far, which gave no new form to try. The lattice is the clean stack's. Every formation energy includes r²SCAN's step to a 4×4×1 mesh, which is +0.00 eV. The oxide's band edges are its bulk's in the same functional, lined up by the potential at its inner atoms. A glass's lie in the tails of its bands. The cell is neutral, so any charge on the defect comes from the electrodes, whose Fermi level sets it. Every value is for this cell's 8.6 × 10¹³ defects per cm², with no correction to a lone defect. Inside the oxide that density favours smaller charges, lowers a positive defect's levels and raises a negative one's. No value has vibrations or temperature.", "known_errors": "Against 10 measured barriers for electrons, in stacks with stoichiometric interfaces, HSE06 was 1.34 eV off on average (42% of their size), mostly too low. That failed our check, as it did no better between like cases than predicting no change. Against 8 measured barriers for electrons, in stacks with oxidised interfaces, HSE06 was 0.80 eV off on average (25% of their size), mostly too low. That failed our check, as it did no better between like cases than predicting no change. A defect's shift of the barrier had the measured sign in 9 of 9 cases in HSE06, as a median over sites, though 7 of those medians were under 0.1 eV. No formation energy or size of a shift was checked. Where this model's barriers differ from a real gate's, a defect inside the oxide can take another charge there, and its energy differs by about its charge times that. In r²SCAN, doubling the cell's area (at one k-point) lowered the formation energies of charged defects inside the oxide by 0.07 to 0.21 eV in HfO₂ (four cases, averaging 3.5% of their mean size) and by 0.4 to 0.5 eV in SiO₂ (three, 23%). It moved two in amorphous Al₂O₃ by −0.1 and +0.7 eV, the second of which had rebuilt the small cell's glass, and two at an interface by up to 0.06 eV. A harder search, from other random starts, agreed within 0.02 eV in 22 of 23 sampled cases, and lowered one O vacancy in a glass by 1.4 eV (23%). Both used only PET-MAD. Further starts from another learned potential lowered 5 of 50 cases by over 0.1 eV, by a median of 0.4 eV (19%) and up to 4.8, and the method says whether this case had those. No search annealed, so a lower form can still be missed, above all in a glass.", "notes": ["In r²SCAN the bonding also changed over 5 Å from the defect (Hf200–O202, Hf136–O142, O183–Hf200 and O192–Hf204), which is particular to this model, and the bands' shifts include that dipole."], "conventions": "A formation energy exchanges atoms with hcp Y and hcp Hf. A solid element has its r²SCAN structure and no spin, and a hybrid's energy for a metal is a doubtful zero. Edges and peaks count from the Fermi level, and the near atoms' places from the defect, with z rising through the oxide from interface 1 to 2. The barrier runs from the Fermi level to the oxide's conduction edge. The bands' shift fades towards a far electrode because the two are shorted. The barrier's shift follows that of the bands back to the nearer interface, and a positive one raises the electrode's effective work function. A peak is one in the density of Kohn–Sham states on the oxide's atoms near the defect, between −5 and +2.8 eV, and isn't a charge transition level. An orbital of both spins that lay wholly on those atoms would count as two states.", "the_site_in_the_clean_stack_in_r²SCAN": [{"atom": "Hf140", "bonds_angstrom": ["O 2.00", "O 2.03", "O 2.13", "O 2.14", "O 2.18", "O 2.18", "N 2.54"], "bader_charge": 2.63}], "formation_energy_eV": {"HSE06": -0.39, "LAK": -0.31, "r²SCAN": -0.38, "PBEsol": -0.29}, "shift_of_that_barrier_eV": {"HSE06": -0.09, "LAK": -0.07, "r²SCAN": -0.07, "PBEsol": -0.07}, "agreement_of_the_functionals": {"formation_energy": "the same sign in all, with a spread of 0.10 eV, or 29% of its mean size", "shift_of_the_barrier": "the same sign in all, with a spread of 0.02 eV, or 27% of its mean size"}, "relaxed_structure": {"r²SCAN": {"bonds_angstrom": {"Y312": {"O166": 2.15, "O219": 2.2, "O213": 2.24, "O233": 2.28, "O217": 2.29, "O165": 2.32, "N112": 2.58}}, "new_bonds_between_host_atoms_angstrom": {"Hf200–O202": 2.46}, "broken_bonds_angstrom": {"N111–Hf199": 3.02, "Hf133–O141": 3.05, "Hf136–O142": 3.08, "Hf149–O198": 2.87, "O183–Hf200": 3.08, "O192–Hf204": 2.92, "O203–Hf227": 3.15}, "largest_move_of_a_host_atom_angstrom": {"within 5 Å": 0.43, "beyond": 0.38}, "near_atoms_angstrom": {"Y312": [0.0, 0.0, 0.0], "O166": [-1.36, 0.22, 1.65], "O219": [0.65, -2.0, -0.63], "O213": [1.95, 0.97, -0.52], "O233": [1.48, -0.72, 1.58], "O217": [-0.52, 2.19, -0.45], "O165": [-2.21, -0.25, -0.64], "N112": [-0.05, 0.14, -2.58], "Hf199": [2.35, -2.09, 0.34], "Hf156": [1.22, 2.96, 0.29], "Hf195": [-2.76, -1.51, 0.93], "Ti123": [0.38, -1.98, -2.63], "Hf205": [-2.8, 1.82, -0.13], "Ti116": [1.96, 0.59, -2.67], "Ti124": [-2.15, -0.3, -2.66], "O180": [-1.21, -2.79, 1.59], "O141": [1.69, 2.04, 2.22]}}}, "electrons": {"HSE06": {"oxide_edges_nearest_the_defect_in_the_clean_stack_eV": {"valence": -4.2}, "those_edges_as_the_layer_of_defects_shifts_them_eV": {"valence": -4.13, "conduction": 1.42}, "peaks_that_it_adds_in_that_gap": "none found", "bader_electrons_gained_by_the_electrode": -0.52, "bader_charges": {"Y312": 2.2, "O166": -1.37, "O219": -1.34, "O213": -1.42, "O233": -1.36, "O217": -1.4, "O165": -1.39}, "their_changes_from_the_clean_stack": {"O166": -0.02, "O219": 0.0, "O213": 0.0, "O233": 0.0, "O217": 0.0, "O165": 0.0}, "spin_on_the_near_atoms_muB": 0.0, "shift_of_the_oxide's_bands_eV_by_distance_from_that_interface": {"5 Å": 0.05, "8 Å": -0.05, "11 Å": -0.13, "15 Å": -0.09, "19 Å": -0.04}}, "LAK": {"oxide_edges_nearest_the_defect_in_the_clean_stack_eV": {"valence": -3.51}, "those_edges_as_the_layer_of_defects_shifts_them_eV": {"valence": -3.41, "conduction": 1.17}, "peaks_that_it_adds_in_that_gap": "none found", "bader_electrons_gained_by_the_electrode": -0.51, "bader_charges": {"Y312": 2.21, "O166": -1.37, "O219": -1.34, "O213": -1.42, "O233": -1.36, "O217": -1.39, "O165": -1.39}, "their_changes_from_the_clean_stack": {"O166": -0.02, "O219": 0.01, "O213": 0.0, "O233": 0.0, "O217": 0.0, "O165": 0.0}, "spin_on_the_near_atoms_muB": 0.0, "shift_of_the_oxide's_bands_eV_by_distance_from_that_interface": {"5 Å": 0.06, "8 Å": -0.03, "11 Å": -0.11, "15 Å": -0.08, "19 Å": -0.04}}, "r²SCAN": {"oxide_edges_nearest_the_defect_in_the_clean_stack_eV": {"valence": -3.36}, "those_edges_as_the_layer_of_defects_shifts_them_eV": {"valence": -3.27, "conduction": 1.17}, "peaks_that_it_adds_in_that_gap": "none found", "bader_electrons_gained_by_the_electrode": -0.49, "bader_charges": {"Y312": 2.18, "O219": -1.31, "O213": -1.4, "O233": -1.34, "O217": -1.37, "O165": -1.36}, "their_changes_from_the_clean_stack": {"O166": -0.02, "O219": 0.0, "O213": 0.0, "O233": 0.0, "O217": 0.0, "O165": 0.0}, "spin_on_the_near_atoms_muB": 0.0, "shift_of_the_oxide's_bands_eV_by_distance_from_that_interface": {"5 Å": 0.07, "8 Å": -0.03, "11 Å": -0.11, "15 Å": -0.08, "19 Å": -0.04}}, "PBEsol": {"oxide_edges_nearest_the_defect_in_the_clean_stack_eV": {"valence": -2.93}, "those_edges_as_the_layer_of_defects_shifts_them_eV": {"valence": -2.85, "conduction": 1.04}, "peaks_that_it_adds_in_that_gap": "none found", "bader_electrons_gained_by_the_electrode": -0.46, "bader_charges": {"Y312": 2.1, "O166": -1.29, "O219": -1.26, "O213": -1.33, "O233": -1.28, "O217": -1.31, "O165": -1.31}, "their_changes_from_the_clean_stack": {"O166": -0.02, "O219": 0.0, "O213": 0.0, "O233": 0.0, "O217": 0.0, "O165": 0.0}, "spin_on_the_near_atoms_muB": 0.0, "shift_of_the_oxide's_bands_eV_by_distance_from_that_interface": {"5 Å": 0.06, "8 Å": -0.03, "11 Å": -0.1, "15 Å": -0.07, "19 Å": -0.03}}}, "run_times": ["search of the defect's forms with the learned potential PET-MAD (311 atoms): 274 s on 16 vCPUs (AMD EPYC).", "relaxation with r²SCAN, 5 runs (311 atoms): 142 to 1,061 s each on 16 vCPUs (AMD EPYC, AMD EPYC 9755, AMD EPYC 9R45, Intel Xeon 6975P-C).", "single point with r²SCAN, 4 runs (311 atoms): 472 to 1,678 s each on 32 vCPUs (AMD EPYC, AMD EPYC 9755).", "relaxations with a learned potential, and not DFT (311 atoms): 11 s on one shared H100.", "single point with HSE06, 2 runs (311 atoms): 251 to 339 s each on one H100.", "run in the DFT code that needed a larger machine (311 atoms): 1,498 s on 60 vCPUs (AMD EPYC).", "single point with LAK, 2 runs (311 atoms): 738 to 1,775 s each on 32 vCPUs (AMD EPYC, AMD EPYC 9755).", "single point with PBEsol, 2 runs (311 atoms): 500 to 1,347 s each on 32 vCPUs (AMD EPYC, AMD EPYC 9755)."]}